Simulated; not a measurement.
{"formula": "Mg4Zn3", "space_group": "P6/mmm", "property": "orbital make-up of the electronic states", "method": {"name": "r²SCAN, with Löwdin's projections of the states", "program": "our DFT code", "known_error": "In our tests on 61 crystals, our DFT code and VASP agreed within 0.05 eV on a centre and 1 point on a share nine times in ten, but another choice of orbitals often changes a share by 10 to 60% of itself, and typically moves a centre by 0.1 eV, or by 0.3 for an early metal's d and 0.7 for a metal's p."}, "notes": ["Our DFT code projects the states on free atoms' orbitals, made orthogonal by Löwdin's method, and our own script averages over energy, so counts and shares are approximate.", "A shell's centre is the mean energy of the middle 80% of its filled states, over all its element's atoms, and its marks are the means around their 10% and 90% points. Its count includes its share of the bonds, so a formally empty shell has one too.", "In our tests against measurement (in arXiv:1505.05245 and arXiv:2007.11150), r²SCAN put the d states of Zn and Cd 1.6 to 3.2 eV too high.", "Energies are from the Fermi level, and states are counted down to −17 eV. A shell may have gaps between its marks, so its centre is a mean and needn't be a level. Weight in a distant band can pull a mark far out, and the centre too.", "Densities of states are of both spins, and are converged to about 5%, except beside narrow peaks and in dips. Those at the Fermi level are averaged over about 0.1 eV, so beside a steep edge they take in its tail."], "caution": "Some of these results are doubtful; see the notes after them.", "values": {"filled_shells": {"Zn 3d": {"electrons_per_atom": 10.0, "centre_eV": -7.83, "lower_mark_eV": -8.3, "upper_mark_eV": -7.4}}, "states_at_the_fermi_level_per_eV_per_atom": 0.32, "mean_states_per_eV_per_atom_in_ranges_from_the_fermi_level": {"−1.5 to 0 eV": 0.29, "−0.3 to 0 eV": 0.29, "0 to 0.3 eV": 0.32, "0 to 1.5 eV": 0.33}, "shares_at_the_fermi_level_percent": {"Zn 3d": 1, "the rest": 99}, "states_at_the_fermi_level_per_eV_per_atom_of_its_element": {"Zn 3d": 0.007}}, "structure": {"cell": {"a": 5.134, "c": 5.612}, "sites": [["Mg", "2c", "1/3", "2/3", 0], ["Mg", "2e", 0, 0, 0.2497], ["Zn", "3g", 0.5, 0, 0.5]], "relaxed_in": "r²SCAN", "starting_structure": "a calculated one from the Alexandria database"}, "ground_state": {"method": "r²SCAN", "program": "our DFT code", "energy_above_hull_meV_per_atom": 33, "magnetic_order": "none"}, "notes_on_the_results": {"notes": ["Within 1.5 eV of the Fermi level the density of states, per eV and atom and averaged over about 0.1 eV, is highest (0.38) at +1.30 eV. Within 1.5 eV of the Fermi level it is lowest (0.21) at −0.95 eV.", "The rest of the states lies in shells that aren't named, such as most elements' outer s, or in no orbital, as between the atoms. At the Fermi level it is so large that the named shells are a poor description. Most metals' empty p shells aren't projected on, so their neighbours' counts and shares take in part of that weight."]}, "run_times": {"this_property": ["Our DFT code, r²SCAN single point with density of states (7 atoms, 448 k-points, 2,700-point k-mesh for the density of states): 22 s on 4 vCPUs (AMD EPYC)."]}}